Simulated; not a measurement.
{"subject": "Diffusion of one P adatom on monolayer MoTe₂", "series": ["Adatoms on monolayer MoTe₂, in which the adatom changes", "P adatoms on free-standing monolayers, in which the monolayer changes"], "substrate": "The cell has Mo₁₆Te₃₂ and one adatom, in 14.16 × 14.16 Å at 60°, and is 19.1 Å high. The sheet is free-standing, with no atom held, and its unstrained r²SCAN+rVV10 lattice constant is 3.540 Å. The clean slab was relaxed in each semilocal method, also from one random shake, which found nothing lower by over 0.02 eV.", "method": {"r²SCAN+rVV10": "Plane-wave PAW in the DFT code, with a cutoff of 450 eV (the middle of a smooth one), 2 × 2 k-points centred on Γ, Gaussian smearing of 0.01 eV extrapolated to zero, and a dipole correction. Spin is collinear, with a free moment. Each site and saddle is converged to 0.03 eV/Å on DFT's own forces, and each saddle's DFT curvature along its path is negative or nearly zero, unless a doubt says otherwise. Forces had an SCF tolerance of 1e-6 eV an atom, which is looser than the default. Each energy had the default, and the program's search for lower electronic states.", "rev-vdW-DF2": "Converged in the same way at its own lattice constant (-0.0%), with a cutoff of 420 eV. Its points began at r²SCAN+rVV10's, and it had no search of its own for other sites or paths.", "PBEsol": "Converged in the same way at its own lattice constant (-1.4%), with a cutoff of 420 eV. Its points began at r²SCAN+rVV10's, and it had no search of its own for other sites or paths.", "HSE06+D3(BJ)": "Single points on r²SCAN+rVV10's structures, at 420 eV, with the search for lower electronic states. D3 has its published weights, under which its coefficients can jump along a path, so the barriers are HSE06's without it. Only each route's highest saddle was repeated.", "search": "The learned potential PET-MAD-S v1.6.0, corrected to this case's 19 r²SCAN+rVV10 points, proposed the structures. From 8 unlike places it found 2 sites and traced 1 path between sites. Exchange with the surface's atoms isn't covered. Every energy here is DFT's, but which sites a saddle joins, and the stability of each point in other directions, rest on that corrected potential.", "left_out": "The energies have no zero-point or thermal part, and no spin–orbit coupling. The cell is neutral, and the surface has no defects but those named."}, "known_errors": ["Against 87 measured barriers on flat faces, mostly of metals, r²SCAN+rVV10's median error is 26% (0.08 eV), more often too high than too low, which misses our mark of 20%. Between cases that share an adatom or a substrate and differ by over 0.1 eV, it has the right order in 169 of 186 pairs, with a mean error of 47% of the mean difference. The measurements have errors too, and those of different laboratories sometimes differ severalfold. Only 9 of them aren't on metals (Ge(001), Si(001), TiO2(110), graphene), and there the median error is 31% (0.09 eV), or 26% in PBEsol.", "Against 26 measured adsorption energies of metal atoms, nearly all on metals, r²SCAN+rVV10's median error is 26% (0.53 eV; always guessing the measured median gives 15%), and it binds too strongly in 21. That misses our mark of 10%.", "A harder search from other starts, begun on another potential, was made for 10 random cases of this sort. It changed 1 of 8 barriers by over 0.03 eV (+0.03 eV), and 1 more had a value in only one of the searches. Rearranged structures are only met by chance, and it met one over 0.1 eV below the usual search's lowest in none of those cases. In one its lowest site was 0.4 eV (15%) higher.", "In 5 random cases on sheets, a wider cell changed barriers by a mean of 0.01 eV (2% of their mean size) and at most 0.02 eV, and adsorption energies by a mean of 0.03 eV (1% of their mean size) and at most 0.08 eV. In 1 case the larger cell gave no barrier."], "meanings": "An adsorption energy is from the clean slab and the free atom, and is negative where the atom binds. A barrier for hopping is the highest saddle on the lowest route that was found from the adatom's lowest site to a copy of it, less that site's energy. A structure counts as rearranged, and not as a site, if an atom of the slab has left its place, or if the adatom lies over 2 Å below where it would touch the slab from above (by covalent radii).", "energies_eV": {"barrier for hopping, in the easiest direction": {"r²SCAN+rVV10": 0.295, "rev-vdW-DF2": 0.177, "PBEsol": 0.056, "HSE06": 0.267}, "adsorption energy": {"r²SCAN+rVV10": -0.686, "rev-vdW-DF2": -0.817, "PBEsol": -0.952, "HSE06+D3(BJ)": -0.855}}, "agreement_between_methods": ["The barrier for hopping spans 0.239 eV among these 4 methods, or 120% of their mean size.", "The adsorption energy spans 0.266 eV among these 4 methods, or 32% of their mean size.", "They agree on the sign of each energy that more than one of them gives."], "rates_per_second": {"about": "At 25, 100, 250 and 400 °C, for crossing one copy of that saddle from the site that its barrier counts from, by transition-state theory with no tunnelling or recrossing. Every method takes r²SCAN+rVV10's prefactors, which treat the adatom alone, on a held slab, as a quantum harmonic oscillator. The prefactors haven't been checked against measurements, and an error of 0.1 eV in a barrier changes a rate 49-fold at 25 °C and 5.6-fold at 400 °C.", "hopping, in the easiest direction": {"prefactor": "8.7e11, 8.6e11, 8.6e11, 8.6e11 (from vibrations of 1.4, 1.8 and 9.8 THz at the site, and 3.6 and 8.2 THz across the saddle)", "note": "The barrier is under 3 kT from 25 °C in PBEsol. The motion is then no longer by separate hops, and the rate is only a scale.", "r²SCAN+rVV10": "9.0e6, 9.0e7, 1.2e9, 5.3e9", "rev-vdW-DF2": "8.9e8, 3.5e9, 1.7e10, 4.1e10", "PBEsol": "9.8e10, 1.5e11, 2.5e11, 3.3e11", "HSE06": "2.7e7, 2.1e8, 2.3e9, 8.6e9", "fastest_over_slowest": "1.1e4, 1.7e3, 2.0e2, 62"}}, "routes_in_r²SCAN+rVV10": {"barrier for hopping, in the easiest direction": "Routes of this height span the whole plane. On the corrected potential one of them has 1 move, of 3.5 Å, and advances by (-1.8, -3.1) Å."}, "sites_and_saddles_in_r²SCAN+rVV10": {"lowest site": {"place": "the site above Te", "nearest_neighbours_A": "1 Te at 2.36", "height_over_the_clean_slab's_outermost_atom_A": 2.24, "most_displaced_atom_of_the_slab": "Te, by 0.13 Å", "adatom's_Bader_charge_e": -0.24, "adatom's_Hirshfeld_moment_muB": 0.81, "cell's_moment_muB": 1.0, "highest_filled_and_lowest_empty_level_at_the_sampled_k_points_from_the_vacuum_eV": {"r²SCAN+rVV10": [-4.94, -4.34], "HSE06+D3(BJ)": [-5.14, -4.08]}, "atoms_around_the_adatom_A": "P 0.00 0.00 0.00; Te 0.08 0.04 -2.36; Te -3.47 0.04 -2.22; Te -1.70 -3.04 -2.22; Te -1.69 3.11 -2.22; Te 1.85 -3.03 -2.22"}, "saddle of the hop": {"energy_over_the_lowest_site_eV": 0.295, "place": "0.9 Å from a hexagon's centre", "nearest_neighbours_A": "1 Te at 2.51, 1 Te at 2.52", "height_over_the_clean_slab's_outermost_atom_A": 1.88, "most_displaced_atom_of_the_slab": "Te, by 0.08 Å", "adatom's_Bader_charge_e": -0.26, "adatom's_Hirshfeld_moment_muB": 0.27, "cell's_moment_muB": 1.0, "highest_filled_and_lowest_empty_level_at_the_sampled_k_points_from_the_vacuum_eV": {"r²SCAN+rVV10": [-4.74, -4.2], "HSE06+D3(BJ)": [-4.88, -3.99]}, "adatom's_rough_share_of_the_motion_along_the_path": 0.86, "atoms_around_the_adatom_A": "P 0.00 0.00 0.00; Te -1.69 -0.09 -1.86; Te 1.71 -0.09 -1.86; Te 0.01 2.99 -1.86; Te 0.01 -3.21 -1.89; Mo 0.01 -1.19 -3.70"}}, "clean_surface": {"band_edges_on_a_Γ_centred_3x3_mesh_from_the_vacuum_eV": {"r²SCAN+rVV10": [-5.07, -3.9], "HSE06+D3(BJ)": [-5.21, -3.7]}, "the_same_at_the_k_points_of_the_adatom's_runs,_which_can_miss_the_edges": {"r²SCAN+rVV10": [-5.17, -3.78], "HSE06+D3(BJ)": [-5.31, -3.57]}}, "free_atom": {"moment_muB": {"r²SCAN+rVV10": 3.0, "rev-vdW-DF2": 3.0, "PBEsol": 3.0, "HSE06+D3(BJ)": 3.0}}, "run_times": ["r²SCAN+rVV10 scan of a sheet's lattice constant in the DFT code (3 atoms): 17 s on 8 vCPUs (AMD EPYC).", "r²SCAN+rVV10 relaxation of a clean slab (48 atoms): 219 s on 16 vCPUs (AMD EPYC).", "search for sites and paths on the learned potential PET-MAD-S v1.6.0 (49 atoms): 65 s on 8 vCPUs (Intel Xeon).", "r²SCAN+rVV10 single points that steer the search in the DFT code, 6 runs (49 atoms): 13 to 55 s each on one H100.", "search for sites and paths on the learned potential PET-MAD-S v1.6.0, corrected to the DFT points so far, 3 runs (49 atoms): 95 to 145 s each on 8 vCPUs (Intel Xeon).", "r²SCAN+rVV10 points that settle a minimum, and its search for lower states, in the DFT code (49 atoms): 63 s on one H100.", "r²SCAN+rVV10 points that settle a saddle, and its search for lower states, in the DFT code (49 atoms): 55 s on one H100.", "r²SCAN+rVV10 single point of a clean slab, with the search for lower states, in the DFT code (48 atoms): 441 s on 16 vCPUs (Intel Xeon).", "r²SCAN+rVV10 states of a free atom in the DFT code (1 atoms): 36 s on 8 vCPUs (AMD EPYC).", "r²SCAN+rVV10 single point of a clean slab, for its band edges, in the DFT code (48 atoms): 10 s on 32 vCPUs (Intel Xeon).", "r²SCAN+rVV10 single points for the adatom's vibrations in the DFT code, 2 runs (49 atoms): 27 to 34 s each on one H100.", "rev-vdW-DF2 scan of a sheet's lattice constant in the DFT code (3 atoms): 22 s on 8 vCPUs (AMD EPYC).", "rev-vdW-DF2 relaxation of a clean slab, 2 runs (48 atoms): 20 to 241 s each on 16 vCPUs (Intel Xeon 6975P-C, Intel Xeon Platinum 8488C).", "rev-vdW-DF2 single point of a clean slab, with the search for lower states, in the DFT code (48 atoms): 79 s on 16 vCPUs (AMD EPYC).", "rev-vdW-DF2 states of a free atom in the DFT code (1 atoms): 26 s on 8 vCPUs (AMD EPYC).", "rev-vdW-DF2 points that settle a minimum, and its search for lower states, in the DFT code (49 atoms): 55 s on one H100.", "rev-vdW-DF2 points that settle a saddle, and its search for lower states, in the DFT code (49 atoms): 60 s on one H100.", "PBEsol scan of a sheet's lattice constant in the DFT code (3 atoms): 17 s on 8 vCPUs (AMD EPYC).", "PBEsol relaxation of a clean slab, 2 runs (48 atoms): 15 to 191 s each on 16 vCPUs (AMD EPYC, Intel Xeon).", "PBEsol single point of a clean slab, with the search for lower states, in the DFT code (48 atoms): 82 s on 16 vCPUs (Intel Xeon).", "PBEsol states of a free atom in the DFT code (1 atoms): 12 s on 8 vCPUs (AMD EPYC).", "PBEsol points that settle a minimum, and its search for lower states, in the DFT code (49 atoms): 52 s on one H100.", "PBEsol points that settle a saddle, and its search for lower states, in the DFT code (49 atoms): 47 s on one H100.", "HSE06+D3(BJ) single point of a clean slab, with the search for lower states, in the DFT code (48 atoms): 46 s on one H100.", "HSE06+D3(BJ) states of a free atom in the DFT code (1 atoms): 20 s on 8 vCPUs (AMD EPYC).", "HSE06+D3(BJ) single point of a clean slab, for its band edges, in the DFT code (48 atoms): 9 s on one H100.", "HSE06+D3(BJ) single points, with the search for lower states, in the DFT code (49 atoms): 152 s on one H100."]}